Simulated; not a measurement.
{"material": "amorphous In₆₄Sn₂₉Ga₇ oxide", "family": "amorphous oxide semiconductors", "design": {"base": "In", "second": "Sn", "second_percent": 29, "third": "Ga", "third_percent": 7, "fourth": null, "fourth_percent": 0}, "nominal_atomic_percent": {"Ga": 2.65, "In": 24.2, "O": 62.19, "Sn": 10.96}, "method": "One cell of this glass, which learned potentials quenched from the melt and DFT then relaxed. One cell's values scatter about the glass's. Springs kept the hot anions from pairing. So fast a quench leaves more disorder than a real glass has, and the composition may really crystallise or unmix. VASP then calculated the cells in r²SCAN+rVV10 at one k-point, without spin. A cell counts as relaxed if no force is over 0.15 eV/Å. A learned potential proposes how the ions follow a strain or a field, and directions in which it slides are pinned. That can leave one cell's modulus a fifth too high. The moduli are Voigt's averages, an upper bound. Neighbours are counted within 1.32 times the cation's usual distance to its three nearest anions, and their means are over the cations. The mean bond length averages each kind of bond's median. The formation energy is from the elements' crystals and molecules, whose runs had their own cutoff and k-meshes, with no correction. The electrons' responses are plain r²SCAN's. The spectrum is of independent electrons on a finer mesh, with the empty bands raised by HSE06's shift. Tauc's line is fitted where α is 30,000 to 200,000 per cm, and no gap is given where it ends well below the cells' lowest transitions. The index is at 633 nm, from ε∞ in a finite field, with that spectrum's dispersion.", "check_against_measurements": {"summary": "Against measurements on dense films and bulk glasses of oxides and oxynitrides, this method's mean error, and its root-mean-square error in a change, were: density 1% low and 5% (45 cases); Young's modulus 18% low and 21% (29 cases); index 1% high and 3% (34 cases); dielectric constant κ 3% low and 37% (76 cases); Tauc gap 13% low and 23% (31 cases, and 1 with no value). Over amorphous materials of all sorts, they were 1% high and 2% for 50 bond lengths, and 1% high and 13% for 53 coordination numbers. No formation energy or thermal conductivity was compared.", "properties": {"density": {"bar": "met", "least_change_taken_as_resolved": "12%"}, "Young's modulus": {"bar": "missed, with an error in a change of 21% (23% among films), against a bar of 11% and 64% for predicting no change", "least_change_taken_as_resolved": "26%"}, "refractive index": {"bar": "missed, with an error in a change of 4.1% among films, against a bar of 3.5% and 19% for predicting no change", "least_change_taken_as_resolved": "7%"}, "dielectric constant κ": {"bar": "missed, with an error in a change of 37% (45% among films), against a bar of 15% and 90% for predicting no change", "least_change_taken_as_resolved": "57%"}, "mean bond length": {"bar": "missed, with an error in a change of 2.7% among films, against a bar of 2% and 22% for predicting no change", "least_change_taken_as_resolved": "4%"}, "mean coordination number": {"bar": "missed, with an error in a change of 13% (15% among films), against a bar of 10% and 69% for predicting no change", "least_change_taken_as_resolved": "17%"}}}, "atoms_in_the_cell": {"Ga": 2, "In": 24, "O": 61, "Sn": 11}, "density_g_per_cm3": 6.683, "youngs_modulus_gpa": 113.647, "mean_coordination": 5.514, "mean_bond_length_angstrom": 2.111, "formation_energy_ev_per_atom": -1.766, "bulk_modulus_gpa": 118.257, "shear_modulus_gpa": 42.411, "failures": [], "structure_from_the_learned_potential": {"cubic_cell_side_angstrom": 10.89, "positions_angstrom": {"Ga": [[2.611, 0.166, 8.095], [10.647, 8.952, 8.954]], "In": [[8.431, 5.366, 1.077], [0.008, 5.481, 10.015], [7.649, 4.231, 8.888], [6.531, 0.376, 3.923], [1.552, 10.7, 1.03], [5.606, 5.191, 3.611], [7.567, 7.715, 9.71], [8.126, 0.627, 8.717], [5.059, 5.169, 10.543], [4.77, 1.95, 9.473], [2.87, 7.712, 7.027], [5.425, 2.356, 6.266], [0.427, 3.385, 3.309], [2.688, 4.551, 8.195], [2.73, 7.97, 10.251], [5.4, 9.841, 8.322], [8.153, 8.756, 6.27], [6.935, 2.068, 1.091], [2.937, 4.516, 5.234], [3.853, 2.648, 2.639], [5.23, 9.984, 1.01], [8.574, 10.048, 0.756], [4.835, 8.328, 4.342], [10.813, 7.613, 1.404]], "O": [[3.3, 9.672, 0.443], [6.137, 8.187, 5.88], [2.78, 1.297, 9.502], [3.317, 9.314, 8.322], [10.23, 9.65, 2.021], [0.999, 3.856, 9.216], [4.08, 6.831, 0.529], [8.007, 0.502, 2.33], [1.629, 7.649, 2.641], [4.701, 0.824, 4.898], [8.966, 9.516, 9.653], [8.406, 3.355, 1.8], [9.196, 4.513, 7.245], [1.963, 4.86, 3.385], [7.221, 2.488, 7.721], [4.691, 3.565, 4.388], [7.945, 7.045, 7.71], [9.881, 6.018, 2.569], [0.364, 1.203, 10.747], [0.117, 10.014, 4.801], [1.17, 7.437, 5.855], [9.436, 7.054, 5.355], [10.848, 6.996, 8.477], [6.945, 8.811, 0.545], [9.895, 9.308, 7.179], [6.91, 5.434, 5.342], [6.196, 3.182, 10.395], [5.56, 9.62, 3.017], [2.68, 1.707, 1.255], [0.857, 10.382, 8.363], [5.394, 1.286, 2.139], [7.163, 10.318, 7.399], [9.691, 1.527, 7.666], [0.529, 3.71, 1.104], [4.563, 0.834, 7.673], [8.188, 10.077, 4.608], [9.451, 6.896, 10.855], [10.062, 1.416, 5.169], [2.142, 10.328, 3.125], [7.046, 5.776, 10.465], [2.769, 6.548, 8.729], [9.28, 4.055, 10.27], [3.562, 3.762, 10.005], [0.779, 8.874, 10.632], [7.194, 2.155, 5.064], [8.455, 1.194, 10.717], [5.611, 7.808, 8.712], [1.277, 4.857, 6.535], [2.226, 2.357, 4.083], [4.118, 6.647, 3.469], [5.738, 4.946, 8.286], [10.571, 1.567, 2.487], [4.392, 4.511, 1.774], [4.145, 6.288, 6.163], [1.882, 0.719, 6.427], [5.845, 0.198, 10.117], [1.443, 6.285, 0.475], [9.703, 4.039, 4.623], [3.67, 3.364, 6.853], [7.24, 5.957, 2.719], [3.136, 9.209, 5.289]], "Sn": [[6.046, 6.488, 7.048], [8.823, 2.759, 6.168], [9.874, 2.438, 0.673], [9.665, 0.114, 3.581], [10.794, 0.142, 6.672], [2.859, 6.038, 1.977], [8.633, 5.7, 4.161], [2.785, 0.514, 4.687], [1.826, 2.682, 10.623], [1.435, 8.653, 4.283], [10.575, 6.083, 6.712]]}}, "structure_relaxed_by_dft": {"cubic_cell_side_angstrom": 10.875, "positions_angstrom": {"Ga": [[2.597, 0.166, 8.103], [10.628, 8.926, 8.954]], "In": [[8.442, 5.365, 1.067], [0.04, 5.46, 9.993], [7.644, 4.245, 8.873], [6.531, 0.365, 3.9], [1.544, 10.679, 1.05], [5.592, 5.213, 3.601], [7.545, 7.718, 9.702], [8.041, 0.626, 8.737], [5.059, 5.175, 10.536], [4.818, 1.978, 9.378], [2.849, 7.683, 7.014], [5.406, 2.362, 6.219], [0.428, 3.403, 3.299], [2.71, 4.546, 8.187], [2.753, 7.979, 10.233], [5.374, 9.804, 8.242], [8.137, 8.725, 6.253], [6.95, 2.104, 1.093], [2.914, 4.48, 5.228], [3.874, 2.625, 2.655], [5.239, 10.015, 0.976], [8.586, 10.046, 0.759], [4.81, 8.359, 4.325], [10.81, 7.603, 1.399]], "O": [[3.304, 9.671, 0.464], [6.091, 8.18, 5.887], [2.844, 1.268, 9.532], [3.288, 9.282, 8.318], [10.246, 9.649, 2.029], [1.025, 3.818, 9.201], [4.087, 6.833, 0.535], [8.016, 0.516, 2.335], [1.642, 7.651, 2.633], [4.672, 0.85, 4.825], [8.947, 9.505, 9.643], [8.429, 3.367, 1.817], [9.182, 4.49, 7.243], [1.951, 4.878, 3.389], [7.158, 2.49, 7.708], [4.698, 3.573, 4.388], [7.914, 7.017, 7.706], [9.892, 6.01, 2.581], [0.389, 1.199, 10.73], [0.117, 10.003, 4.816], [1.159, 7.4, 5.825], [9.408, 7.037, 5.346], [10.821, 6.971, 8.461], [6.936, 8.83, 0.545], [9.886, 9.267, 7.166], [6.895, 5.422, 5.333], [6.216, 3.199, 10.372], [5.563, 9.612, 2.988], [2.653, 1.704, 1.308], [0.838, 10.384, 8.385], [5.399, 1.269, 2.084], [7.162, 10.28, 7.375], [9.622, 1.505, 7.668], [0.555, 3.717, 1.094], [4.54, 0.81, 7.606], [8.181, 10.044, 4.59], [9.45, 6.896, 10.837], [10.043, 1.414, 5.176], [2.124, 10.324, 3.137], [7.044, 5.782, 10.455], [2.723, 6.536, 8.728], [9.283, 4.047, 10.252], [3.582, 3.751, 9.998], [0.787, 8.857, 10.628], [7.188, 2.132, 5.045], [8.46, 1.209, 10.717], [5.572, 7.785, 8.713], [1.26, 4.82, 6.53], [2.215, 2.386, 4.107], [4.1, 6.658, 3.481], [5.705, 4.925, 8.286], [10.568, 1.576, 2.491], [4.386, 4.501, 1.778], [4.112, 6.23, 6.184], [1.847, 0.737, 6.441], [5.89, 0.21, 10.02], [1.454, 6.268, 0.479], [9.68, 4.026, 4.627], [3.653, 3.323, 6.854], [7.237, 5.954, 2.699], [3.116, 9.208, 5.308]], "Sn": [[6.015, 6.466, 7.046], [8.799, 2.744, 6.165], [9.89, 2.441, 0.665], [9.665, 0.123, 3.584], [10.755, 0.135, 6.691], [2.859, 6.037, 1.977], [8.618, 5.679, 4.146], [2.744, 0.531, 4.701], [1.869, 2.665, 10.619], [1.425, 8.643, 4.279], [10.559, 6.06, 6.693]]}}, "run_times": ["melt and quench on the learned potential PET-MAD-S 1.6 (with VASP's single points, to correct its pressure), 6 runs (98 to 103 atoms): 2,190 to 3,717 s each on 16 vCPUs (AMD EPYC, Intel Xeon).", "r²SCAN+rVV10 relaxation in VASP, 6 runs (98 to 103 atoms): 790 to 5,244 s each on 16 vCPUs (AMD EPYC).", "r²SCAN response to a field in VASP, 4 runs (98 to 103 atoms): 2,117 to 4,509 s each on 16 vCPUs (AMD EPYC).", "r²SCAN+rVV10 force constants in VASP, 4 runs (98 to 103 atoms): 1,512 to 2,906 s each on 16 vCPUs (AMD EPYC, Intel Xeon).", "r²SCAN+rVV10 elastic constants in VASP, 6 runs (98 to 103 atoms): 2,255 to 5,425 s each on 16 vCPUs (AMD EPYC, Intel Xeon).", "HSE06 levels in VASP, 4 runs (98 to 103 atoms): 196 to 807 s each on 16 vCPUs (AMD EPYC, Intel Xeon).", "r²SCAN optical spectrum in VASP, 4 runs (98 to 103 atoms): 1,468 to 2,113 s each on 16 vCPUs (AMD EPYC)."]}